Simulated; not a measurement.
{"formula": "Rb3Ta2AsS11", "space_group": "Cc", "property": "each d shell's own U and V, and the gap and moments with them", "method": {"name": "linear response for U and V, starting from the crystal as relaxed in r²SCAN+rVV10", "program": "dft", "settings": {"element": "Ta"}, "run_in": "PBEsol+U+V", "as_run": ["The DFT code calculated U and V by linear response in PBEsol, without spin and with no atom moved, and repeated that until they were self-consistent."], "by_quantity": ["band gap: PBEsol with its own U and V"], "in_general": "U, the repulsion within a d shell, and V, that with the ligands' p shells, come from their occupations' response to shifted levels, self-consistently in PBEsol, on the ground state's structure and magnetic order. A U belongs to its functional and orbitals, here the 2+ ions'. Gaps missed measured ones by 0.7 eV on average. A 3d oxide's valence top can be falsely O p, as in LiCoO₂. The DFT code calculates the states, their responses and each U and V. Our own scripts take means, gaps and orbitals' shares from its outputs, and the middle of any V that it gives only as a range.", "caveats": ["U and V are calculated, but the orbitals on which they act were chosen here partly for giving gaps nearer to some measured ones, perhaps including this crystal's."]}, "notes": ["The DFT code calculated U and V by linear response in PBEsol, without spin and with no atom moved, and repeated that until they were self-consistent."], "structure": {"cell": {"a": 14.492, "b": 12.793, "c": 9.602, "beta": 99.45}, "sites": [["Rb", "4a", 0, 0.0655, 0], ["Rb", "4a", 0.1175, 0.4188, 0.7573], ["Rb", "4a", 0.2478, 0.0782, 0.6701], ["Ta", "4a", 0.1998, 0.2303, 0.2773], ["Ta", "4a", 0.3851, 0.2928, 0.091], ["As", "4a", 0.4656, 0.1568, 0.8296], ["S", "4a", 0.0317, 0.1672, 0.681], ["S", "4a", 0.0959, 0.3047, 0.074], ["S", "4a", 0.1177, 0.3424, 0.4293], ["S", "4a", 0.1328, 0.0826, 0.3308], ["S", "4a", 0.202, 0.2085, 0.0217], ["S", "4a", 0.2986, 0.4566, 0.0359], ["S", "4a", 0.3052, 0.4057, 0.2415], ["S", "4a", 0.332, 0.2509, 0.473], ["S", "4a", 0.3658, 0.1673, 0.3024], ["S", "4a", 0.3997, 0.3151, 0.8379], ["S", "4a", 0.4012, 0.1032, 0.0196]], "relaxed_in": "r²SCAN+rVV10", "starting_structure": "a measured one from the Crystallography Open Database"}, "values": {"mean_U_by_linear_response_in_eV": 2.87, "mean_V_to_the_ligands_by_linear_response_in_eV": 0.31, "band_gap_by_PBEsol+U+V_in_eV": 1.89, "largest_moment_of_an_atom_by_PBEsol+U+V_in_μB": 0, "d_share_of_the_valence-band_top_by_PBEsol+U+V_in_%": 2}, "notes_on_the_results": {"notes": ["U: Ta1 2.85 and Ta2 2.90 eV. V: Ta–S 0.53 to 0.57 eV at 2.22 Å and 0.18 eV at 2.84 Å, with 0.14 to 0.48 eV at lengths between.", "Raising the d levels of one Ta atom drives electrons out of its shell at 0.641 per eV with the potential held, and at 0.222 once the other electrons have responded, on average over the Ta atoms. U is roughly the difference of those two rates' reciprocals.", "Occupations of the natural d orbitals, out of 1: Ta1, 3.38 electrons, 0.39, 0.37, 0.36, 0.28 × 2 of each spin; Ta2, 3.33 electrons, 0.40, 0.37, 0.33, 0.29, 0.28 of each spin.", "Band gap: U and V give 1.89 eV, the same U alone gives 1.84 eV, and plain PBEsol gives 1.80 eV.", "Within 0.3 eV of the k-mesh's band edges, the valence band is 90% S p and 3% As p, and the conduction band 50% S p, 19% As p, 12% Ta d and 19% other orbitals. Here d is counted on the 2+ ions' orbitals, and the other orbitals are all the rest, such as s bands and the other cations' empty shells."]}, "run_times": {"this_calculation": ["PBEsol+U+V self-consistent Hubbard parameters by DFPT with ground states and bands (34 atoms, 2 k-points, 2-point q-mesh): 10 min on 32 vCPUs (AMD EPYC)."]}}